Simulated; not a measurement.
{"formula": "Rb4AuHCl2", "space_group": "P2/m", "property": "effective masses", "method": {"name": "r²SCAN+rVV10 without spin–orbit coupling or phonons, as the bare bands' conductivity masses, averaged over each edge's carriers at 300 K", "program": "The DFT code and BoltzTraP2 26.3.1", "known_error": "We have no test on bands as narrow as its holes', whose masses depend strongly on the functional, and whose real carriers often hop as small polarons, while in our tests the electrons' masses of 12 semiconductors were 8% off HSE06's."}, "notes": ["A carrier's mass is the harmonic mean over directions.", "The distance to the next band is the least at one k-point, among the states within 0.1 eV of the edge.", "Spin–orbit coupling on its heavy atoms can change the masses markedly.", "Values are capped at 50 mₑ. A heavier mass is only rough, and the interpolation's noise can make it far too light.", "Coordinates of k are in the reciprocal axes of the conventional cell.", "The remaining notes are on the crystal's structure and ground state.", "In our tests on compounds of Rh, Ir, Pd, Pt or Au with oxygen or a halogen, the gap in r²SCAN+rVV10 was typically 30 to 50% narrower than HSE06's, which may itself be too wide."], "structure": {"cell": {"a": 8.026, "b": 4.597, "c": 8.03, "beta": 109.19}, "sites": [["Rb", "2m", 0.2437, 0, 0.7354], ["Rb", "2n", 0.2534, 0.5, 0.265], ["Au", "1a", 0, 0, 0], ["H", "1f", 0, 0.5, 0.5], ["Cl", "1e", 0.5, 0.5, 0], ["Cl", "1g", 0.5, 0, 0.5]], "relaxed_in": "r²SCAN+rVV10", "starting_structure": "a calculated one from the Alexandria database"}, "values": {"electron_mass_mₑ": 0.56, "electron_masses_by_direction_mₑ": {"along b": 0.44, "at 13° from the normal to the bc plane": 0.57, "at 13° from c": 0.76}, "electron_density_of_states_mass_mₑ": 0.7, "effective_density_of_conduction_states_at_300_K_per_cm3": 1.5e+19, "conduction_bottom_at": "zone-boundary point k = (0.5, 0, 0)", "distance_to_the_next_conduction_band_eV": 0.29, "hole_mass_mₑ": 11, "hole_masses_by_direction_mₑ": {"along b": 4.1, "at 10° from c": 30, "at 10° from the normal to the bc plane": "over 50"}, "hole_density_of_states_mass_mₑ": 10, "effective_density_of_valence_states_at_300_K_per_cm3": 8e+20, "valence_top_at": "zone-boundary point k = (0, 0.5, 0.5)", "distance_to_the_next_valence_band_eV": 0.71}, "ground_state": {"method": "r²SCAN+rVV10", "program": "dft", "energy_above_hull_meV_per_atom": 57, "magnetic_order": "none"}, "notes_on_the_results": {"notes": ["Holes, whose edge lies at the zone-boundary point k = (0, 0.5, 0.5): 4.07 mₑ along b, 29.6 at 10° from c and 240 at 10° from the normal to the bc plane, with a harmonic mean of 10.6. Their density-of-states mass, with all bands and valleys, is 10.1 mₑ. At the edge's own wavevector, the next band lies 0.71 eV lower. Among the states within 0.1 eV of the edge, that vertical distance is no smaller."]}, "run_times": {"this_property": ["r²SCAN+rVV10 single point with band energies, 5 runs (8 atoms, 32 k-points): from 8 s (bands at 63 k-points) to 11 s (bands at 320 k-points) on 16 vCPUs, summing to 44 s.", "r²SCAN+rVV10 single point with band energies (8 atoms, 32 k-points, bands at 48 k-points): 11 s on 4 vCPUs (Intel Xeon).", "BoltzTraP2, band interpolation and Boltzmann transport (8 atoms, 3 bands, 615 irreducible k-points): 22 s on 4 vCPUs (Intel Xeon).", "Together these used 14 vCPU-minutes."]}}